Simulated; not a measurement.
{"formula": "Y12Co6Ga", "space_group": "Im-3", "property": "Bader charges", "method": {"name": "r²SCAN, with Bader's analysis of the density", "program": "our DFT code", "known_error": "In our tests on over 100 crystals, our DFT code's and VASP's mean charges of an element differed by 0.01 e in the median, and by about 0.3 e at most, in perchlorates, where our DFT code's match a calculation with all the electrons."}, "notes": ["A Bader charge is not an oxidation state: in a salt it's usually smaller, and in an alloy it also counts how the atoms share the space.", "Our own script averages the atoms' charges, and gives any maximum of the density on a bond between two like atoms of a non-metal or metalloid to those atoms.", "Electrons between the atoms, as in an electride, count as an atom's unless the density has a maximum there.", "The remaining notes are on the crystal's structure and ground state.", "r²SCAN puts the magnetic metals Cr, Fe and Co too low in energy beside many of their compounds, so one that has been made can seem unstable, most of all where that element is among its competing phases.", "r²SCAN can give a metal moments that are too large, or that the real one lacks, and can choose the wrong order."], "values": {"mean_charges_e": {"Y": 1.24, "Co": -1.83, "Ga": -2.44}, "mean_basin_volumes_Å3": {"Y": 20.0, "Co": 26.0, "Ga": 43.5}, "electrons_outside_the_atoms_per_formula_unit": 1.37}, "structure": {"cell": {"a": 9.683}, "sites": [["Y", "24g", 0, 0.1907, 0.2998], ["Co", "12e", 0.1118, 0, 0.5], ["Ga", "2a", 0, 0, 0]], "relaxed_in": "r²SCAN", "starting_structure": "a calculated one from the Alexandria database"}, "ground_state": {"method": "r²SCAN", "program": "our DFT code", "energy_above_hull_meV_per_atom": 29, "magnetic_order": "ferrimagnetic"}, "notes_on_the_results": {"notes": ["The density has maxima away from the nuclei, whose 1.37 electrons per formula unit belong to no atom.", "The basins leave out 3% of the cell, where the density is under 0.001 electrons per bohr³ or belongs to no atom."]}, "run_times": {"this_property": ["Our DFT code, r²SCAN single point with Bader charges (19 atoms, 6×6×6 k-mesh, spin-polarised): 57 s on 16 vCPUs (AMD EPYC)."]}}